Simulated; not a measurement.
{"formula": "CsTmZnTe3", "space_group": "Cmcm", "property": "point defect", "of": {"defect": "interstitial H"}, "method": {"name": "r²SCAN+rVV10 supercell at one k-point, searched from several starting structures in PBEsol, corrected for its size, and set against HSE06's band edges", "program": "VASP 6.6.1, with our DFT code for the band edges and the permittivity, and pydefect 0.10.1 for the correction", "known_error": "Hydrogen's levels were 0.07 eV from measured ones on average in eight semiconductors; formation energies were 0.5 eV off for Schottky and Frenkel pairs, nearly all in halides, and a like calculation of neutral oxygen vacancies was 0.8 eV off."}, "notes": ["Charges from +1 to −1 were calculated, in a supercell of 48 atoms whose images lie 10.6 Å apart. There, at one mean-value k-point, away from Γ, VASP relaxed twelve defect structures with PBEsol, and then, with r²SCAN+rVV10, the best at each charge that the defect held. A relaxation stops, often at its first step in the second functional, once it is predicted to gain under 4 meV more in the first or 8 meV in the second, and that gain is counted. One that runs out of steps may have up to 50 meV left. The size correction (after Kumagai and Oba) uses a static permittivity of 7.1 to 13.5 by axis.", "The competing phases have Tm only as trivalent, so a real phase with another valence could raise the defect's least cost.", "H₂ is taken as no richer than at 1000 K and 1 bar, and all else is at 0 K.", "Only its likeliest places were calculated, so a lower one may have been missed. Only the nearest neighbours are listed, so longer bonds may be left out.", "The remaining notes are on the crystal's structure and ground state.", "Tm is calculated as trivalent, with its 4f electrons held in the core, so their moment and levels are left out. Its PAW file is pslibrary's, regenerated with an added f projector that was set by agreement with VASP.", "Tm's empty 4f level may really lie below the conduction band, and narrow the gap.", "The gap in r²SCAN+rVV10 is typically 20 to 30% too narrow, by our tests.", "With spin–orbit coupling a gap in r²SCAN+rVV10 is usually too narrow, so it needn't be nearer the real one than the gap without.", "The ground state's values with spin–orbit coupling are our DFT code's without it, plus the changes that VASP finds in r²SCAN, since our DFT code can't add it with our PAW files that hold 4f electrons in the core."], "caution": "Some of these results are doubtful; see the notes after them.", "values": {"host_band_gap_eV": 2.09, "stable_charges": [1, -1], "further_charges_may_be_stable": true, "transition_levels": [{"charges": "+1/-1", "above_valence_band_eV": 0.89, "below_conduction_band_eV": 1.19}], "formation_energy_with_fermi_level_at_valence_band_top_eV": {"+1": 1.19, "-1": 2.98}, "formation_energy_with_fermi_level_in_mid_gap_eV": 1.93, "growth_for_these_energies": {"favours_the_defect": "most", "chemical_potentials_from_elements_at_0_K_eV": {"H": -0.71}, "in_equilibrium_with": ["H₂ gas at 1000 K and 1 bar"]}}, "structure": {"cell": {"a": 4.346, "b": 16.742, "c": 11.509}, "sites": [["Cs", "4c", 0, 0.2549, 0.25], ["Tm", "4a", 0, 0, 0], ["Zn", "4c", 0, 0.5401, 0.25], ["Te", "4c", 0, 0.9419, 0.25], ["Te", "8f", 0, 0.3784, 0.5547]], "relaxed_in": "r²SCAN+rVV10", "starting_structure": "a measured one from the Crystallography Open Database"}, "ground_state": {"method": "r²SCAN+rVV10", "program": "our DFT code", "energy_above_hull_meV_per_atom": 0, "magnetic_order_without_4f_moments": "none"}, "notes_on_the_results": {"notes": ["Aligned by the mean electrostatic potential, HSE06's valence-band top lies 0.22 eV below r²SCAN+rVV10's, and its conduction-band bottom 0.16 eV above r²SCAN+rVV10's, whose gap is 1.71 eV with the supercell's settings. These values leave out spin–orbit coupling, which narrows the ground state's gap by 0.24 eV. The 4f electrons of Tm are held in the core, so any band edge, level or trapping that they would bring is left out. Unless it is said below, a deep level stays put while those edges move, so its depth changes by that edge's shift.", "The level (+1/−1) is where those two charges cross, but the charge 0 may be stable between them, since the search for a trapped hole found only one that has at most a quarter of its orbital on any one atom, and whose depth this method can't give. Such a carrier can still be a small polaron that one atom shares with its neighbours. By r²SCAN or r²SCAN+rVV10, with the self-interaction taken out, most that we examined had over two thirds of their orbital on seven atoms. The charge of +1 may not be stable at all, since the state at a charge of 0 may lie lower.", "At a charge of +1, it has 1 Te at 1.68 Å. At a charge of −1, it has 1 Zn at 1.68 Å and 1 Tm at 2.15 Å, and one Zn atom has moved 0.8 Å towards it.", "These further numbers aren't settled. At a charge of 0 the search for a trapped hole found one that is bound by 0.64 eV, but only 23% of it lies on its leading atom. The distortion that traps the hole costs 0.95 eV, so that its light would peak at 0.50 eV.", "The remaining notes are on the crystal's structure and ground state.", "The ground state's band edges weren't searched for again with spin–orbit coupling, so its gap with that may be too wide."]}, "run_times": {"this_property": ["Our DFT code, r²SCAN single point, 2 runs (12 atoms): 7 s (24 k-points) and 13 s (120 k-points) on 4 vCPUs (AMD EPYC).", "Our DFT code, r²SCAN single point with band energies (12 atoms, 24 k-points, bands at 49 k-points): 9 s on 16 vCPUs (Intel Xeon).", "Our DFT code, r²SCAN single point with band energies, 2 runs (12 atoms): 7 s (24 k-points, bands at 8 k-points) and 18 s (81 k-points, bands at 4 k-points) on 4 vCPUs.", "Our DFT code, HSE06 single point with band energies (12 atoms, 24 k-points, bands at 1 k-point): 2.1 min on 16 vCPUs (Intel Xeon).", "Our DFT code, r²SCAN DFPT Γ-point phonons, permittivity and Born charges with their ground state (12 atoms, 48 k-points, 768-point k-mesh for the field's response in a reduced basis): 4.2 min on one H100 GPU.", "pydefect, finite-size charge corrections, 20 runs: 2 to 3 s each on 4 vCPUs, summing to 50 s.", "Its runs, timed or not, include those on the perfect crystal, and any on an element, but not those behind its hull of competing phases."]}}